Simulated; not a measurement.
{"formula": "W3MoS8", "space_group": "P-6m2", "property": "second-order optical susceptibility", "method": {"name": "r²SCAN perturbation theory to third order, for the electrons at low frequency with the ions held, on the structure from r²SCAN+rVV10", "program": "The DFT code, with our own scripts for the figures over directions", "known_error": "In our tests on CdTe, ZnGeP₂, GaAs and ZnO, whose gaps in r²SCAN are under 1.5 eV, the largest entries were 1.2, 1.2, 1.35 and 3.2 times those measured with infrared light (ZnO's by Zu et al., arXiv:2304.14532), and a smaller entry was far rougher."}, "notes": ["The response has local fields but no excitons, and keeps r²SCAN's own gap, which is about 1.2 eV on its k-mesh, though a mesh can miss the band edges.", "d is half of χ⁽²⁾, in Voigt's notation with x along a and z along c. Symmetry, and Kleinman's at low frequency, gives the entries that aren't listed, and all change sign in the inverted crystal.", "A powder's d is Kurtz and Perry's root mean square over orientations, which ignores phase matching. The largest d is a size, without its sign.", "A direction in square brackets is a lattice vector's.", "The values leave out spin–orbit coupling."], "caution": "The crystal's structure or ground state is in some doubt; see the notes after the results.", "structure": {"cell": {"a": 3.171, "c": 24.954}, "sites": [["W", "1a", 0, 0, 0], ["W", "2h", "1/3", "2/3", 0.2503], ["Mo", "1b", 0, 0, 0.5], ["S", "2g", 0, 0, 0.1877], ["S", "2g", 0, 0, 0.3129], ["S", "2h", "1/3", "2/3", 0.0626], ["S", "2h", "1/3", "2/3", 0.4376]], "relaxed_in": "r²SCAN+rVV10", "starting_structure": "an ordered model of a disordered alloy, made by putting other elements into a structure from the Materials Project or the Crystallography Open Database and relaxing it with the learned potential PET-OMat"}, "values": {"powder_d_pm_per_V": 3.47, "largest_d_with_pump_and_harmonic_polarised_alike_pm_per_V": 5.02, "light_polarised_for_that_d": "along [1 −1 0]", "d_pm_per_V": {"d22": 5.02}, "refractive_indices_for_light_polarised": {"across c": 3.682, "along c": 2.349}, "miller_ratio_pm_per_V": 0.004}, "ground_state": {"method": "r²SCAN+rVV10", "program": "dft", "energy_above_hull_meV_per_atom": 0, "magnetic_order": "none"}, "notes_on_the_results": {"notes": ["Miller's ratio is the powder's d over the cube of the mean linear susceptibility. The run bounds its own numerical error at 0.02 pm/V in an entry of d.", "The remaining notes are on the crystal's structure and ground state.", "At its size, the gap in r²SCAN+rVV10 is typically 20 to 40% too narrow, by our tests, and can be under half the real one."]}, "run_times": {"this_property": ["r²SCAN DFPT Raman tensors and χ⁽²⁾ with their ground state (12 atoms, 49 k-points, 288-point k-mesh for the density and further k-points of its own for the field's response): 1.9 min on 16 vCPUs (AMD EPYC)."]}}